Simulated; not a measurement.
{"formula": "Ag2Mo2O7", "space_group": "P-1", "property": "point defect", "of": {"defect": "Er on Ag's site", "site": ["Ag", "2i", 0.2266, 0.7286, 0.5428]}, "method": {"name": "HSE06 supercell at one k-point, with the atoms held where r²SCAN left them after a search in PBEsol, and corrected for its size, with the 4f electrons of Er held in the core, as many as Er³⁺ has", "program": "VASP 6.6.1, with our DFT code for the band gap and the permittivities, and pydefect 0.10.1 for the correction", "known_error": "This sort of defect wasn't checked systematically, but donors' levels deeper than 0.1 eV were 0.3 eV from measured ones on average, and anion vacancies' 0.5 eV; any level at which the 4f shell of Er gains or loses an electron is missing, and so is any charge that needs one."}, "notes": ["Charges from +2 to 0 were calculated, in a supercell of 88 atoms whose images lie 10.0 Å apart. There, at one mean-value k-point, away from Γ, VASP relaxed twelve defect structures with PBEsol, and then, with r²SCAN, the best at each charge that the defect held. A relaxation stops, often at its first step in the second functional, once it is predicted to gain under 4 meV more in the first or 8 meV in the second, and that gain is counted. One that runs out of steps may have up to 50 meV left. The size correction (after Kumagai and Oba) uses a static permittivity of 10 to 24 by axis. Of two sites it is on the one that is lowest at a charge of +2, by 0.13 eV in PBEsol. Its other charges were started only there, and on another site its levels may differ.", "The 4f electrons of Er are held in the core, so any band edge, level or trapping that they would bring is left out.", "Only the nearest neighbours are listed, so longer bonds may be left out.", "In such a compound of Mo, HSE06's gap may be too wide as well as too narrow, and the levels' depths err with it.", "The remaining notes are on the crystal's structure and ground state.", "r²SCAN puts Cu's and Ag's filled d levels too high, so such a compound's gap is typically 0.8 to 1.5 eV too narrow, and can close."], "caution": "Some of these results are doubtful; see the notes after them.", "structure": {"cell": {"a": 6.07, "b": 7.523, "c": 7.672, "alpha": 111.51, "beta": 92.5, "gamma": 113.14}, "sites": [["Ag", "2i", 0.2061, 0.2135, 0.2255], ["Ag", "2i", 0.2266, 0.7286, 0.5428], ["Mo", "2i", 0.2408, 0.7295, 0.0433], ["Mo", "2i", 0.3293, 0.3247, 0.7472], ["O", "2i", 0.075, 0.3789, 0.8928], ["O", "2i", 0.1388, 0.7502, 0.8383], ["O", "2i", 0.1669, 0.0537, 0.6667], ["O", "2i", 0.2501, 0.3902, 0.5647], ["O", "2i", 0.3571, 0.6409, 0.2682], ["O", "2i", 0.374, 0.9904, 0.2174], ["O", "2i", 0.4955, 0.3347, 0.0329]], "relaxed_in": "r²SCAN", "starting_structure": "a measured one from the Crystallography Open Database"}, "values": {"host_band_gap_eV": 3.08, "stable_charges": [2, 1, 0], "further_charges_may_be_stable": true, "transition_levels": [{"charges": "+2/+1", "above_valence_band_eV": 2.12, "below_conduction_band_eV": 0.96}, {"charges": "+1/0", "above_valence_band_eV": null, "below_conduction_band_eV": null}]}, "ground_state": {"method": "r²SCAN", "program": "our DFT code", "energy_above_hull_meV_per_atom": 0, "magnetic_order": "none"}, "notes_on_the_results": {"notes": ["VASP then ran HSE06 on three of the defect's structures and on the perfect cell, with the atoms held. Those are the states that were stable in r²SCAN or might become so, and the hybrid hasn't tested any other charge. The valence-band top is the perfect cell's highest level, moved by r²SCAN's step from its k-point to the true top, and the gap of 3.1 eV is HSE06's by our DFT code.", "As the Fermi level rises through the gap, the defect's charge goes from +2 to +1, then 0. (+2/+1) lies 2.12 eV above the valence-band top and 0.96 eV below the conduction-band bottom. (+1/0) isn't settled: at a charge of 0, a further electron may well be held like the one before it, but this method can't show by how much. It isn't known whether the defect can turn negative.", "Counting from the valence-band top, the study from r²SCAN's energies, in the same gap, has (+2/+1) at 2.15 eV; (+1/0) not settled. That study's energy at a charge of +1 isn't plain r²SCAN's, whose self-interaction tends to spread a carrier. The trapped electron's energy is taken from its orbital, as calculated in the same structure without that carrier.", "At a charge of +2, it has 7 O at 2.19 to 2.67 Å, where Ag had 6 O at 2.24 to 2.67 Å, and lies 0.3 Å off the site. At a charge of +1, with one unpaired electron and 76% of the atoms' spin on one Mo, it has 6 O at 2.15 to 2.36 Å, where Ag had 6 O at 2.24 to 2.67 Å.", "At a charge of +1, HSE06 leaves a force of 1.3 eV/Å, net of any in the perfect cell, on an atom, so that state might gain up to some tenths of an eV by relaxing. With self-interaction taken out, the study in r²SCAN traps an electron 0.94 eV from the conduction-band bottom, at a charge of +1. Methods can differ by half an eV or more on such a carrier, even on one structure.", "Another form of this crystal is 2 meV per atom lower, so this one may be unstable to a distortion that this supercell can't hold."]}, "run_times": {"this_property": ["Our DFT code, r²SCAN single point (22 atoms, 36 k-points): 15 s on 4 vCPUs (AMD EPYC).", "Our DFT code, HSE06 single point with band energies (22 atoms, 36 k-points, bands at 2 k-points): 2.8 min on 16 vCPUs (AMD EPYC).", "Our DFT code, r²SCAN single point with band energies (22 atoms, 64 k-points, bands at 4 k-points): 10 s on 16 vCPUs (AMD EPYC).", "Our DFT code, r²SCAN DFPT Γ-point phonons, permittivity and Born charges with their ground state (22 atoms, 64 k-points, further k-points of its own for the field's response): 92 s on 16 vCPUs (AMD EPYC).", "pydefect, finite-size charge corrections, 24 runs: 2 to 9 s each on 4 vCPUs, summing to 1.8 min.", "Its runs, timed or not, include those on the perfect crystal, and the semilocal search for the defect's structures."]}}